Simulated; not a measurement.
{"formula": "Sr2PdZn3Sn4", "space_group": "P-4m2", "property": "Bader charges", "method": {"name": "r²SCAN, with Bader's analysis of the density", "program": "our DFT code", "known_error": "In our tests on over 100 crystals, our DFT code's and VASP's mean charges of an element differed by 0.01 e in the median, and by about 0.3 e at most, in perchlorates, where our DFT code's match a calculation with all the electrons."}, "notes": ["Sites are numbered by element in the order of the structure's list, and are given only where an element's atoms differ by 0.05 e or more.", "A Bader charge is not an oxidation state: in a salt it's usually smaller, and in an alloy it also counts how the atoms share the space.", "Our own script averages the atoms' charges, and gives any maximum of the density on a bond between two like atoms of a non-metal or metalloid to those atoms.", "Electrons between the atoms, as in an electride, count as an atom's unless the density has a maximum there.", "The values leave out spin–orbit coupling."], "values": {"mean_charges_e": {"Sr": 1.41, "Pd": -0.81, "Zn": -0.17, "Sn": -0.37}, "charges_of_unlike_sites_e": {"Zn1": -0.03, "Zn2": -0.24}, "mean_basin_volumes_Å3": {"Sr": 20.5, "Pd": 24.2, "Zn": 19.7, "Sn": 29.1}}, "structure": {"cell": {"a": 4.635, "c": 11.195}, "sites": [["Sr", "2g", 0, 0.5, 0.239], ["Pd", "1a", 0, 0, 0], ["Zn", "1b", 0.5, 0.5, 0], ["Zn", "2g", 0, 0.5, 0.6399], ["Sn", "1c", 0.5, 0.5, 0.5], ["Sn", "1d", 0, 0, 0.5], ["Sn", "2g", 0, 0.5, 0.8752]], "relaxed_in": "r²SCAN", "starting_structure": "a calculated one from the Alexandria database"}, "ground_state": {"method": "r²SCAN", "program": "our DFT code", "energy_above_hull_meV_per_atom": 43, "magnetic_order": "none"}, "run_times": {"this_property": ["Our DFT code, r²SCAN single point with Bader charges (10 atoms, 384 k-points): 40 s on 4 vCPUs (AMD EPYC)."]}}